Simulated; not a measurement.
{"formula": "KYCuBr5", "space_group": "C2/c", "property": "electric field gradients and quadrupole couplings", "method": {"name": "r²SCAN+rVV10", "program": "dft", "known_error": "In our tests on 74 crystals, 83 quadrupole couplings of various elements lay typically 10% from the measured ones, and within 25% four times in five, though small ones can be far off."}, "notes": ["The gradients are for atoms at rest. Vzz is the tensor's principal value of largest size. A coupling is the size of eQVzz/h, for the isotope's tabulated quadrupole moment Q (Stone, IAEA, INDC(NDS)-0833, 2021). A site's number counts its element's sites in the structure's order.", "The remaining notes are on the crystal's structure and ground state.", "r²SCAN binds monovalent Cu in halides too weakly against divalent Cu and the metal, by 0.3 to 0.5 eV for each Cu atom in our tests against measurement. So it makes the real CuCl, CuBr and CuI unstable, and halides with less Cu too stable.", "r²SCAN+rVV10 puts Cu's and Ag's filled d levels too high, so such a compound's gap is typically 1 to 2 eV too narrow, and can close."], "caution": "Some of these results are doubtful; see the notes after them.", "structure": {"cell": {"a": 8.933, "b": 12.011, "c": 10.123, "beta": 111.55}, "sites": [["K", "4e", 0, 0.3686, 0.25], ["Y", "4a", 0, 0, 0], ["Cu", "4e", 0, 0.6855, 0.25], ["Br", "4e", 0, 0.0962, 0.25], ["Br", "8f", 0.1287, 0.2027, 0.6226], ["Br", "8f", 0.1871, 0.423, 0.9484]], "relaxed_in": "r²SCAN+rVV10", "starting_structure": "a calculated one from the Alexandria database"}, "values": {"sites": {"K": {"Vzz_1e21_V_per_m2": 1.98, "asymmetry": 0.43, "isotope": "39K", "quadrupole_coupling_size_MHz": 2.88, "highest_NQR_line_MHz": 1.48}, "Y": {"Vzz_1e21_V_per_m2": 2.18, "asymmetry": 0.91}, "Cu": {"Vzz_1e21_V_per_m2": -0.88, "asymmetry": 0.25, "Vzz_axis": "at 50° to its shortest bond (to Br)", "isotope": "63Cu", "quadrupole_coupling_size_MHz": 4.68, "highest_NQR_line_MHz": 2.36}, "Br1": {"Vzz_1e21_V_per_m2": 11.8, "asymmetry": 0.73, "isotope": "79Br", "quadrupole_coupling_size_MHz": 87.8, "highest_NQR_line_MHz": 47.7}, "Br2": {"Vzz_1e21_V_per_m2": 13.4, "asymmetry": 0.42, "isotope": "79Br", "quadrupole_coupling_size_MHz": 100, "highest_NQR_line_MHz": 51.5}, "Br3": {"Vzz_1e21_V_per_m2": 15.1, "asymmetry": 0.45, "isotope": "79Br", "quadrupole_coupling_size_MHz": 112, "highest_NQR_line_MHz": 58.0}}}, "ground_state": {"method": "r²SCAN+rVV10", "program": "dft", "energy_above_hull_meV_per_atom": 52, "magnetic_order": "none"}, "notes_on_the_results": {"notes": ["By Löwdin's projections, Cu's d orbitals hold 9.90 electrons, and dxy + dx²−y² − (dxz + dyz)/2 − dz² is +0.01, with z along the axis of Vzz. These counts move charge from anions to cations, so they compare only between sites with like neighbours, and to about 0.03 electron. A positive imbalance makes Vzz more positive, but uneven p orbitals, which aren't counted, often outweigh it.", "Where the asymmetry is near 1, Vzz's sign and axis say little."]}, "run_times": {"this_property": ["r²SCAN+rVV10 single point with electric field gradients (16 atoms, 84 k-points): 15 s on 16 vCPUs (Intel Xeon).", "r²SCAN+rVV10 single point (16 atoms, 84 k-points): 11 s on 16 vCPUs (AMD EPYC).", "Together these used 6.9 vCPU-minutes."]}}